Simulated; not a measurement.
{"formula": "Au2SiS3", "space_group": "Cmc2_1", "property": "lattice thermal conductivity", "of": {"temperature_K": 300}, "method": {"name": "harmonic phonons by finite displacements in r²SCAN+rVV10", "program": "Our DFT code for the forces and phonopy 4.13 for the interpolation, with our own scripts for the force constants and sums", "known_error": "In our tests of r²SCAN, 11 of 136 crystals with a measured structure had an imaginary mode, and in 7 crystals whose lowest mode was at 20i to 73i cm⁻¹, VASP's lay within 9 cm⁻¹ of it."}, "notes": ["Wavevectors q are in the reciprocal axes of the conventional cell.", "The values leave out spin–orbit coupling.", "The remaining notes are on the crystal's structure and ground state.", "The gap in r²SCAN+rVV10 is typically 20 to 30% too narrow, by our tests.", "With spin–orbit coupling a gap in r²SCAN+rVV10 is usually too narrow, so it needn't be nearer the real one than the gap without."], "caution": "Some of these results are doubtful; see the notes after them.", "structure": {"cell": {"a": 11.635, "b": 7.799, "c": 5.9}, "sites": [["Au", "8b", 0.1338, 0.0064, 0], ["Si", "4a", 0, 0.3621, 0.3359], ["S", "4a", 0, 0.3838, 0.7034], ["S", "8b", 0.1561, 0.2297, 0.2591]], "relaxed_in": "r²SCAN+rVV10", "starting_structure": "a calculated one from the Alexandria database"}, "values": {"conductivity_W_per_m_K": null}, "ground_state": {"method": "r²SCAN+rVV10", "program": "our DFT code", "energy_above_hull_meV_per_atom": 67, "magnetic_order": "none"}, "notes_on_the_results": {"notes": ["No conductivity was calculated, since the Boltzmann equation needs every phonon to be real.", "There are imaginary modes at 1 of the 6 wavevectors that were calculated. The lowest calculated mode is 22i cm⁻¹ at q = (1/2, 1/2, 0). It has 51% of its kinetic energy on S and 42% on Au. S moves furthest. So the crystal would probably distort at 0 K, unless zero-point motion prevents it. Heat can make such a structure stable, which harmonic phonons can't show.", "The remaining notes are on the crystal's structure and ground state.", "Another structure of this formula, one built by analogy with a form of Ag₂SiS₃, in space group Pnnm, lies 7 meV per atom below the crystal."]}, "run_times": {"this_property": ["Our DFT code, r²SCAN+rVV10 single point (12 atoms, 128 k-points): 26 s on 4 vCPUs (AMD EPYC).", "Our DFT code, r²SCAN+rVV10 single point, 89 runs: from 10 s (12 atoms, 128 k-points) to 34 s (24 atoms, 64 k-points) on 16 vCPUs (AMD EPYC), summing to 33 min.", "Our DFT code, r²SCAN DFPT permittivity and Born charges with their ground state (12 atoms, 75 k-points, further k-points of its own for the field's response): 45 s on 16 vCPUs (Intel Xeon).", "phonopy, phonon spectrum and thermal properties from given force constants (12 atoms): 4 s on 4 vCPUs (Intel Xeon).", "phonopy, phonon density of states from given force constants (12 atoms): 1 s on 4 vCPUs (Intel Xeon).", "Together these used 9.0 vCPU-hours."]}}